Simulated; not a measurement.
{"film": "amorphous In–Zn oxide (In:Zn = 1:5)", "defect": "one N in place of an O", "series": "N atoms in place of O in amorphous In–Zn oxide (In:Zn = 1:5), from site to site", "method": "Plane-wave PAW DFT in our DFT code, at the one k-point (¼, ¼, ¼) and at the film's own fixed lattice. r²SCAN found the structures, with the middle of a smooth cutoff at 330 eV in the searches and then at 540 eV. HSE06, DD-PBE0 and HISS are single points at those structures, at 510 eV. DD-PBE0 has 1/ε∞ = 0.253 of exact exchange, by the film's calculated ε∞, and HISS is a double range-separated hybrid. An even number of electrons was relaxed without spin, and then tested for a lower magnetic state in r²SCAN, but not in the hybrids. \"HSE06, relaxed\" is no single point, but has each structure converged again in HSE06. At each charge DFT relaxed starting structures about the site. Where a first round of those gave a form of the wanted sort, with an even number of electrons, a learned potential proposed more. The lowest form of that sort was taken, which needn't be the lowest in the cell. Where hops were searched, it then settled, step by step, into any lower minimum that it reaches with its charge kept, either over less than 0.2 eV or, if that minimum is no hop away, by a way no higher than its lowest hop. The film wasn't annealed about it. At −1 it's the ion N³⁻ at the chosen O's site, or within 2.5 Å of it. At 0 that N has one hole, and at +1 it's bonded to a neighbouring O, wherever the two then lie. A lone N with two holes, or one that is bonded to several O, wasn't searched. A single hole counts as trapped if two atoms have at least 0.45 of its spin in r²SCAN, by Hirshfeld's moments. r²SCAN tends to spread a hole, and to distort the film too little about it. It may find none where a hybrid would, and the hybrids' single points may bind one too weakly. That, or a missed form, would make the correlation energy U too low. A formation energy has the Fermi level at the same method's conduction edge, counts N from ½N₂ and O from ½O₂ at rest, and has Kumagai and Oba's correction for a charge's images. A level (q/q′) is the Fermi level at which those charges' lowest forms tie. Unless they say otherwise, levels are counted from the same method's conduction edge in the perfect cell, with its atoms at rest, so a positive one is in the band. The valence edge is that cell's highest filled level, and a level under it means that the holes would rather be in the band. Two charges' forms may lie at different places, and what is calculated from both then includes the energy of that move. The edges are from a 2×2×2 mesh through Γ. Electrons that spread over more than a quarter of the atoms are the band's, and give no value. Atoms' charges and spins, lengths and harmonic wavenumbers are r²SCAN's, the last with all but the defect's own atoms held. A free energy adds the ideal gases, those atoms' modes and an O₂'s spin states, less the chosen O's three modes for each O of the film that those atoms include or replace, and no other change in the film's vibrations or edges. To see whether the glass itself had relaxed, each of r²SCAN's forms was undone and relaxed, which can miss a gain. A form one hop away wasn't, and may include one. It's the end of a hop that was recorded, and others may end lower. In, Ga and Zn count as bonded to O, F or N within 2.65, 2.35 and 2.5 Å, and to Cl within 0.35 more. Two anions are bonded within 2.1 Å, or 2.3 with Cl. A metal's count of O leaves out an added O₂. Its bond to O is broken or made if it passes that length by 0.15 Å on both sides. Coordinates are in Å from the middle of the defect's anions, or from the O that has most of a lone hole, as are a form's distances to the chosen site and to other forms. The film's change leaves out any atom that is added or taken out, with its bonds.", "film's_making": "The film is modelled by 6 cubic, periodic and stoichiometric cells of 150 atoms, with no surface and no hydrogen of their own. A learned potential cooled each from a melt, at 30 K/ps from 1,900 to 700 K, at no pressure. Most compositions were cooled more slowly, but those like this one then tend to crystallise. 2 more of this film's cells were dropped for beginning to crystallise. r²SCAN relaxed the cells to zero pressure, though a cube keeps a shear stress of about 1 GPa, and aged them: it put a vacancy (neutral, and +2) or a proton at each O, or a hydride beside each metal atom, relaxed, undid that and relaxed again, and kept any form that was over 0.04 eV lower with no O–O or metal–metal bond. A wider search can still find lower ones. A sputtered or ALD film isn't made so, and its structure may differ.", "known_errors": "At 30 sites of ten such defects in three compositions, r²SCAN's search was repeated with up to twice the starts and other random shakes. Of their 55 forms, 51 kept their energy within 0.05 eV. The other four differed by 0.3 to 0.5 eV (20 to 35% of r²SCAN's mean gap), two each way, so a search can miss a lower form. In cells four times as large, relaxed again in r²SCAN at the lower cutoff and with no new search, 55 formation energies moved by 0.13 eV, and 39 levels by 0.12 (root mean squares; both about 9% of that gap). Those of charged added O, of two holes and of two trapped electrons moved by up to 0.5. At the same structures, 16 r²SCAN levels differed in VASP by 0.04 eV, and 47 formation energies by 0.08 (root mean squares; 3 and 6% of that gap). From each method's conduction edge, 27 two-electron levels of added O, and of N, F or Cl in an O's place, lay on average 0.60 eV higher in r²SCAN than in the RPA with G₀W₀'s edge, and 0.42 higher in HSE06 (20 and 14% of G₀W₀'s gap). DD-PBE0's and HISS's differed from the RPA's by 2 and 4% of it (root mean squares).", "lab_check": "No energy or level of this defect in an amorphous film was compared with a measurement, so those and their trends with composition are unchecked. In crystals, the enthalpies of making Zn₃N₂, GaN and InN from their metals' oxides and N₂, with O₂ given off, were compared with measured ones, at 298 K and with r²SCAN's harmonic modes. HSE06's were 8% too low (0.39 eV for each N; a root mean square), which misses our bar of 0.2 eV, DD-PBE0's 8%, r²SCAN's 6% and HISS's 3%. HSE06's changes between metals were off by 22% of the measured changes, within our bar of 50%. In crystalline ZnO, the (0/−1) level's depth under the conduction edge was compared with a measured optical threshold. HSE06's was 45% too shallow (0.95 eV), which misses our bar of 0.3 eV, r²SCAN's 72%, DD-PBE0's 30% and HISS's 27%, though a threshold can overstate a level's depth. There HSE06 puts most of the neutral form's hole on N, as is observed. The level's change between oxides is unchecked. HSE06's gap of amorphous InGaZnO₄ is 21% under measured ones, and DD-PBE0's and HISS's are 8 to 9% over.", "cell": {"atoms": "In12 Zn60 O78", "side_Å": 12.24, "film's_density_g/cm³": 5.92}, "site": "cell 3, site 128 (In2Zn2), an O that was chosen at random, apart from its cell's others", "that_O_in_the_perfect_film": {"its_metals_(and_how_many_O_each_has)": "Zn at 1.98 Å (4 O), Zn at 2.01 Å (4 O), In at 2.16 Å (5 O), In at 2.23 Å (5 O)", "Bader_charge_e": -1.28, "electron's_potential_energy_over_the_mean_at_O_eV": -0.19, "atoms_within_3.5_Å_of_it_xyz": "O 0.00 0.00 0.00; Zn 0.26 -1.38 1.40; Zn 0.69 1.82 0.50; In -2.09 0.45 -0.29; In 1.75 -0.20 -1.36; O 2.22 1.74 -0.73; O -2.11 1.38 1.57; O 0.78 -1.79 -2.35; O -0.08 2.14 -2.19; O 1.07 1.58 2.40; O 2.79 -1.29 0.18; O -1.54 -1.74 2.13; O -2.16 -0.12 -2.32; O 0.46 -3.20 0.60; Zn -0.10 -3.15 -1.26"}, "cell's_gap_eV": {"r²SCAN": 0.87, "HSE06": 1.99, "DD-PBE0": 2.71, "HISS": 2.87, "HSE06, relaxed": 2.01}, "calculated_static_permittivity_in_the_correction": 12.1, "charges": [{"charge": "+1", "starting_structures": "33, of which 1 shared their charge with a band, or had no bond to hold it", "it_is": "N bonded to an O", "bonds": ["O–N at 1.527 Å"], "its_anions": [{"atom": "O", "its_metals_(and_how_many_O_each_has)": "In at 2.02 Å (4 O), Zn at 2.04 Å (4 O)", "Bader_charge_e": -0.87}, {"atom": "N", "its_metals_(and_how_many_O_each_has)": "Zn at 1.96 Å (3 O), Zn at 1.97 Å (3 O), In at 2.19 Å (4 O)", "Bader_charge_e": -0.88}], "from_the_chosen_site_Å": 0.94, "film's_change": {"furthest_move": "O by 1.53 Å", "move_over_0.5_Å": "4 O and 3 Zn", "bonds_broken": "5 Zn–O", "bonds_made": "3 Zn–O"}, "atoms_within_3.5_Å_xyz": "O -0.58 -0.14 -0.47; N 0.58 0.14 0.47; In -2.09 0.62 0.65; Zn 0.68 -1.15 1.97; Zn 1.04 1.95 1.06; In 2.43 -0.14 -0.66; Zn -0.34 -0.72 -2.41; O 1.28 -1.70 -1.71; Zn 0.33 -2.91 -0.52; O 0.38 2.52 -1.68; O -1.74 1.57 2.41; O 2.77 1.91 0.02; O -1.09 -1.46 2.83; O -1.68 -2.97 -0.12; O 0.90 -3.04 1.34", "its_own_atoms'_wavenumbers_cm⁻¹": [783, 617, 568, 494, 316, 197], "highest_filled_Kohn–Sham_level,_where_it's_over_the_valence_edge_and_lies_at_the_defect,_from_the_conduction_edge_eV": {"HISS": -2.71, "HSE06, relaxed": -1.76}, "formation_energy_eV": {"r²SCAN": 5.35, "HSE06": 5.42, "DD-PBE0": 5.75, "HISS": 5.87, "HSE06, relaxed": 5.42}, "of_which_the_images'_correction_in_r²SCAN_eV": 0.09, "to_add_for_a_free_energy_eV": {"against": "1 bar of N₂ and 0.2 bar of O₂"}}, {"charge": "0", "starting_structures": "8, of which 1 shared their charge with a band, or had no bond to hold it", "its_anions": [{"atom": "N", "its_metals_(and_how_many_O_each_has)": "Zn at 1.97 Å (3 O), Zn at 2.01 Å (3 O), In at 2.19 Å (4 O), In at 2.31 Å (4 O)", "Bader_charge_e": -1.19, "spin": 0.65}], "atoms_with_at_least_0.1_of_the_hole's_spin": [{"atom": "N", "its_metals_(and_how_many_O_each_has)": "Zn at 1.97 Å (3 O), Zn at 2.01 Å (3 O), In at 2.19 Å (4 O), In at 2.31 Å (4 O)", "Bader_charge_e": -1.19, "spin": 0.65, "is_the_defect's_own_atom": true}], "from_the_chosen_site_Å": 0.02, "film's_change": {"furthest_move": "Zn by 0.15 Å"}, "atoms_within_3.5_Å_xyz": "N 0.00 0.00 0.00; Zn 0.22 -1.41 1.35; Zn 0.66 1.86 0.35; In -2.12 0.47 -0.27; In 1.86 -0.20 -1.37; O 1.05 1.54 2.25; O 2.27 1.78 -0.79; O -2.16 1.39 1.60; O 0.79 -1.75 -2.34; O 2.85 -1.31 0.16; O -0.06 2.22 -2.24; O -2.15 -0.10 -2.33; O -1.56 -1.76 2.15; O 0.47 -3.23 0.59; Zn -0.10 -3.14 -1.28; O 1.52 -1.26 2.88", "formation_energy_eV": {"r²SCAN": 4.6, "HSE06": 4.75, "DD-PBE0": 4.76, "HISS": 4.87, "HSE06, relaxed": 4.73}}, {"charge": "−1", "starting_structures": "25", "it_is": "a nitride ion", "its_anions": [{"atom": "N", "its_metals_(and_how_many_O_each_has)": "Zn at 1.94 Å (3 O), Zn at 1.96 Å (3 O), In at 2.10 Å (4 O), In at 2.14 Å (4 O)", "Bader_charge_e": -1.5}], "from_the_chosen_site_Å": 0.04, "film's_change": {"furthest_move": "O by 0.14 Å"}, "atoms_within_3.5_Å_xyz": "N 0.00 0.00 0.00; Zn 0.23 -1.36 1.36; Zn 0.68 1.76 0.53; In -2.03 0.42 -0.31; In 1.66 -0.19 -1.34; O 2.26 1.78 -0.75; O -2.16 1.36 1.61; O 2.83 -1.31 0.15; O 0.80 -1.85 -2.40; O 1.09 1.62 2.46; O -0.05 2.19 -2.31; O -1.55 -1.81 2.17; O -2.19 -0.13 -2.40; O 0.47 -3.24 0.62; Zn -0.08 -3.15 -1.25", "its_own_atoms'_wavenumbers_cm⁻¹": [632, 578, 464], "highest_filled_Kohn–Sham_level,_where_it's_over_the_valence_edge_and_lies_at_the_defect,_from_the_conduction_edge_eV": {"r²SCAN": -0.44, "HSE06": -1.38, "DD-PBE0": -2.09, "HISS": -2.14, "HSE06, relaxed": -1.43}, "formation_energy_eV": {"r²SCAN": 4.22, "HSE06": 3.99, "DD-PBE0": 3.69, "HISS": 3.79, "HSE06, relaxed": 3.96}, "of_which_the_images'_correction_in_r²SCAN_eV": 0.13, "to_add_for_a_free_energy_eV": {"against": "1 bar of N₂ and 0.2 bar of O₂", "100 °C": -0.05}}], "between_the_charges'_forms_in_r²SCAN_Å": {"+1 and 0": 0.9, "+1 and −1": 0.9, "0 and −1": 0.0}, "levels_from_the_conduction_edge_eV": {"(+1/−1)": {"r²SCAN": -0.56, "HSE06": -0.71, "DD-PBE0": -1.03, "HISS": -1.04, "HSE06, relaxed": -0.73}, "(+1/0)": {"r²SCAN": -0.75, "HSE06": -0.68, "DD-PBE0": -0.99, "HISS": -1.0, "HSE06, relaxed": -0.69}, "(0/−1)": {"r²SCAN": -0.38, "HSE06": -0.75, "DD-PBE0": -1.06, "HISS": -1.08, "HSE06, relaxed": -0.77}}, "those_levels_over_the_valence_edge_eV": {"(+1/−1)": {"r²SCAN": 0.31, "HSE06": 1.27, "DD-PBE0": 1.68, "HISS": 1.83, "HSE06, relaxed": 1.28}, "(+1/0)": {"r²SCAN": 0.12, "HSE06": 1.31, "DD-PBE0": 1.71, "HISS": 1.87, "HSE06, relaxed": 1.33}, "(0/−1)": {"r²SCAN": 0.5, "HSE06": 1.24, "DD-PBE0": 1.64, "HISS": 1.79, "HSE06, relaxed": 1.24}}, "correlation_energy_U,_the_second_electron's_level_less_the_first's_eV": {"r²SCAN": 0.37, "HSE06": -0.08, "DD-PBE0": -0.07, "HISS": -0.08, "HSE06, relaxed": -0.08}, "stablest_of_these_charges_at_the_conduction_edge,_before_any_hop": {"r²SCAN": "−1", "HSE06": "−1", "DD-PBE0": "−1", "HISS": "−1", "HSE06, relaxed": "−1"}, "those_methods_agree_on_it": true, "formation_energy_of_this_site's_bare_vacancy,_before_any_settling_elsewhere,_by_charge_eV": {"+2": {"r²SCAN": 3.5, "HSE06": 3.72, "DD-PBE0": 4.37, "HISS": 4.73, "HSE06, relaxed": 3.74}, "0": {"r²SCAN": 3.91, "HSE06": 3.62, "DD-PBE0": 3.65, "HISS": 4.01, "HSE06, relaxed": 3.61}}, "energy_of_filling_it_from_½N₂,_with_electrons_at_the_conduction_edge_eV": {"from charge 0 to −1": {"r²SCAN": 0.31, "HSE06": 0.37, "DD-PBE0": 0.05, "HISS": -0.23, "HSE06, relaxed": 0.35}, "from charge +2 to −1": {"r²SCAN": 0.72, "HSE06": 0.27, "DD-PBE0": -0.68, "HISS": -0.94, "HSE06, relaxed": 0.22}}, "note_on_the_runs": "A run of rough relaxations has up to four, with the time of all and the steps of the longest.", "run_times": ["rough r²SCAN relaxations of a search, in our DFT code, 34 runs (150 atoms): 36 to 2,128 s each on 4 vCPUs (AMD EPYC, Intel Xeon).", "relaxations with a learned potential, and not DFT, 2 runs (150 atoms): 5 to 6 s each on one shared H100.", "r²SCAN relaxation and single point, in our DFT code, 4 runs (150 atoms): 218 to 699 s each on 8 vCPUs (Intel Xeon).", "single points in HSE06, DD-PBE0, HISS, with the search for lower states, in our DFT code, 4 runs (150 atoms): 37 to 84 s each on one H100.", "HSE06 relaxation and single point, in our DFT code, 4 runs (150 atoms): 21 to 38 s each on one H100.", "r²SCAN force constants by finite differences, in our DFT code, 3 runs (150 atoms): 178 to 346 s each on 8 vCPUs (AMD EPYC, Intel Xeon).", "the molecule N₂ in each method, with its modes, in our DFT code (2 atoms): 181 s on 8 vCPUs (AMD EPYC).", "the molecule O₂ in each method, in our DFT code (2 atoms): 44 s on one H200.", "single points in r²SCAN, HSE06, DD-PBE0, HISS, with the search for lower states, in our DFT code (150 atoms): 119 s on one H100.", "single points in HSE06, with the search for lower states, in our DFT code (150 atoms): 34 s on one H100."]}